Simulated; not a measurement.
{"formula": "FeOSe", "space_group": "P2_1/c", "property": "surface energy and work function", "of": {"face": "(1 0 -1)", "termination": "Se, with Fe at 0.78 Å and O at 1.55 Å beneath it as cut"}, "method": {"name": "r²SCAN on a slab", "program": "dft"}, "notes": ["The cut isn't flat, but goes round some atoms.", "The cut breaks 15.8 Fe–Se (2.49 to 2.66 Å) and 5.3 Fe–O (2.16 Å) bonds per nm², for the two new faces together.", "The slab is bare and stoichiometric. A learned potential (PET-OMat) chose its cut and starting positions, from which r²SCAN relaxed it.", "The remaining notes are on the crystal's structure and ground state.", "r²SCAN can choose the wrong magnetic order, or give one to a crystal that really has none."], "caution": "Some of these results are doubtful; see the notes after them.", "values": {"surface_energy_J_per_m2": null, "work_function_eV": null}, "structure": {"cell": {"a": 5.741, "b": 5.471, "c": 5.617, "beta": 104.6}, "sites": [["Fe", "4e", 0.206, 0.0194, 0.2331], ["O", "4e", 0.1501, 0.1094, 0.8492], ["Se", "4e", 0.3221, 0.5995, 0.1756]], "relaxed_in": "r²SCAN", "starting_structure": "a calculated one from the Alexandria database", "slab": {"atoms": 36, "thickness_A": 13.5, "surface_cell": {"a": 5.47, "b": 6.95, "gamma": 90.0}}}, "ground_state": {"method": "r²SCAN", "program": "dft", "energy_above_hull_meV_per_atom": 460, "magnetic_order": "antiferromagnetic"}, "notes_on_the_results": {"notes": ["More than 3.5 Å below the face, neighbouring atoms move 2.7 Å against each other as the slab relaxes, so it may no longer be a piece of this crystal. The relaxed slab lies lower in energy than the crystal. So its figures are unreliable, and none is given as a value.", "The remaining notes are on the crystal's structure and ground state.", "Without a U, the gap in r²SCAN of a compound with moments on an open d shell can be several times too narrow."], "on_the_method": {"known_error": "None applies, since it gives no value."}}, "run_times": {"this_property": ["The learned potential PET-OMat, first guess at the structure, which DFT may not use (12 atoms): 9 s on 4 vCPUs (AMD EPYC).", "The learned potential PET-OMat, screening and relaxations of candidate slabs, 3 runs (at most 96 atoms): from 56 s (1 face) to 7.1 min (13 faces) on 16 vCPUs (AMD EPYC), summing to 9.1 min.", "r²SCAN relaxation in a fixed cell, 3 runs (spin-polarised, cell with vacuum): from 65 s (24 atoms, 49 k-points, 5 steps) to 14 min (36 atoms, 42 k-points, 38 steps) on 16 vCPUs (AMD EPYC), summing to 26 min.", "r²SCAN single point, 6 runs (spin-polarised): from 62 s (12 atoms, 1,200 k-points) to 2.7 min (36 atoms, 80 k-points, cell with vacuum) on 16 vCPUs (AMD EPYC), summing to 9.5 min.", "r²SCAN single point with band energies (24 atoms, 100 k-points, bands at 38 k-points, spin-polarised, cell with vacuum): 1.9 min on 16 vCPUs (AMD EPYC).", "Together these used 12 vCPU-hours.", "These runs were for 3 cuts of its faces together."]}}